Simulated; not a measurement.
{"formula": "Fe4Ni", "space_group": "Fmmm", "property": "magnetic moments under pressure", "method": {"name": "r²SCAN, from cells of slightly less and more volume with the shape and atoms relaxed, at 0 K", "program": "dft", "known_error": "In our tests of r²SCAN on three strongly magnetic metals, the net moment's fall with pressure was within 12% of the measured one in two of them, but three times too small in YFe₂, and in 29 crystals whose d ln m/d ln V was 1 or more, another meta-GGA found no magnetic order in half, and typically differed by a factor of two in the rest."}, "notes": ["The remaining notes are on the crystal's structure and ground state.", "r²SCAN puts the magnetic metals Cr, Fe and Co too low in energy beside many of their compounds, so one that has been made can seem unstable, most of all where that element is among its competing phases.", "r²SCAN can give a metal moments that are too large, or that the real one lacks, and can choose the wrong order."], "caution": "Some of these results are doubtful; see the notes after them.", "values": {"log_moment_slope_with_log_volume": 0.43, "hydrostatic_bulk_modulus_GPa": 192}, "measured": ["Measured on Fe0.8Ni0.2 (alloy, ε (hcp), P63/mmc): bulk modulus 171.8 GPa (high-pressure phase, extrapolated to zero pressure, diamond-anvil XRD)."], "structure": {"cell": {"a": 2.955, "b": 3.959, "c": 19.691}, "sites": [["Fe", "8i", 0, 0, 0.1991], ["Fe", "8i", 0, 0, 0.4024], ["Ni", "4a", 0, 0, 0]], "relaxed_in": "r²SCAN", "starting_structure": "a calculated one from the Alexandria database"}, "ground_state": {"method": "r²SCAN", "program": "dft", "energy_above_hull_meV_per_atom": 36, "magnetic_order": "ferromagnetic"}, "notes_on_the_results": {"notes": ["With 2% less and more volume (steps of 0.02 in ln V), and the shape and atoms relaxed, in the same magnetic order, the pressure changes by +3.99 and −3.68 GPa, which is a bulk modulus of 192 GPa. Each 1% of volume changes a by 0.47%, b by 0.29% and c by 0.25%.", "The integral of the spin density's size, which is 2.57 μB per atom, changes by −0.87% when squeezed and by +0.83% when stretched, so d ln m/d ln V is 0.43. The net moment changes by −0.066 and +0.060 μB per formula unit.", "Its elastic constants give a hydrostatic bulk modulus of 180 GPa instead, so the modulus and any slopes are rough."]}, "run_times": {"this_property": ["r²SCAN relaxation in a fixed cell, 8 runs (5 atoms, 1,600 k-points, spin-polarised): from 12 s (1 step) to 62 s (3 steps) on 16 vCPUs, summing to 3.2 min."]}}